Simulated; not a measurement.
{"film": "amorphous In–Ga–Zn oxide (In:Ga:Zn = 4:2:3)", "defect": "an oxygen vacancy", "method": "Plane-wave PAW DFT in VASP 6.6.1, with the potentials In_d, Ga_d_GW, Zn, O and H, at 450 eV, in a periodic amorphous cell of about 72 metal atoms, made self-consistent at the one k-point (¼, ¼, ¼). Each run begins with a rough one in PBEsol, which in a charged cell gives a BRMIX warning, as it starts from neutral atoms. Every run is a single point at a structure that r²SCAN relaxed in our DFT code, in a cell that a learned potential had quenched. A defect's structure is a minimum from a search about one site. It needn't be the lowest there, nor its charge the stable one. The cell has one defect for about 100 O, and a uniform background cancels any charge. Its O are matched to the perfect film's by the least movement, which also names any vacant site, and a distance from the defect is from the nearest of that site and its H. r²SCAN and LAK are meta-GGAs, and HSE06 is a screened hybrid. A shift is a core electron's binding energy, as XPS sees it, less its element's mean in the perfect cell. An initial-state shift has no hole, and is that of the depth of r²SCAN's 1s level, for the metals too. A shift with the hole comes from the cost in total energy of taking an electron from one atom's O 1s, In 3d, Ga 2p or Zn 2p shell and out of the cell, while the valence electrons relax, without spin, and the atoms and the other core electrons are held. That cost less the 1s level's depth is set against its mean over eight O, or two atoms of that metal, drawn at random from the perfect cell, and the difference is added to the initial-state shift. A defect's cell is aligned with the perfect one on the levels of the half of the atoms that lie furthest from the defect. The atoms described are any hydroxyl's O, the nearest metal to any H on metal and, where electrons are trapped, the nearby metal or pair of metals whose spheres gain most s electrons in r²SCAN. Beside an H, those must also match the metals that hold the electrons in our DFT code. If that leaves no O or no metal, the most changed one is added, which is that within 4 Å whose 1s level the defect moves most, up or down. In, Ga and Zn count as bonded to O within 2.65, 2.35 and 2.5 Å, and to H within 2.45, 2.2 and 2.25, and H to O within 1.3.", "film's_making": "The film is modelled by 6 cubic, periodic and stoichiometric cells of 168 atoms, with no surface and no hydrogen of their own. A learned potential cooled each from a melt, at 10 K/ps from 1,900 to 700 K, at no pressure. 2 more of this film's cells were dropped for beginning to crystallise. r²SCAN relaxed the cells to zero pressure, though a cube keeps a shear stress of about 1 GPa, and aged them: it put a vacancy (neutral, and +2) or a proton at each O, or a hydride beside each metal atom, relaxed, undid that and relaxed again, and kept any form that was over 0.04 eV lower with no O–O or metal–metal bond. A wider search can still find lower ones. A sputtered or ALD film isn't made so, and its structure may differ.", "known_errors": "An initial-state shift can have the wrong sign beside a defect: in our first 450 or so defects, r²SCAN's hole added 0.4 to 1.0 eV at a hydroxyl, and took 0.3 to 1.0 eV from a metal with trapped electrons, 0.2 ± 0.1 from a hydride's metal and 0.1 ± 0.2 from an O beside a vacancy. Beside a charged defect that was alone, with no free carriers, the shifts would be roughly 0.2 eV higher for each positive charge and lower for each negative one, which can be 100% of them, and that isn't added. The few drawn atoms leave the zero of the shifts with a hole unsure by about 0.04 eV, or 8% of a shift of 0.5 eV. In five defects' cells, a cutoff of 600 eV or four k-points moved r²SCAN's shifts by at most 0.01 eV, or 2% of their mean size. Between gases, such shifts were within about 5% of those of PySCF with all electrons, though each metal had only two or three gases. No larger cell was tried, and no second code has repeated a film.", "lab_check": "Against hydroxyls' measured O 1s shifts in eight crystalline hydroxides and oxyhydroxides, r²SCAN's were 14% (0.16 eV) off on average, mostly too small, which passes our bar of 25%. LAK's and HSE06's were 12% off. In amorphous InGaZnO₄, ZnGa₂O₄ and ZnAl₂O₄, seven separations of O 1s from a metal's line, less the same in that metal's own oxide, were 92% (0.23 eV) off in r²SCAN, which misses that bar, though the sources themselves scatter by 0.1 to 0.3 eV. The shifts of metal–metal bonds in GaSe and InSe had the right sign and were 33% too small, but are too few for a test. No shift at a vacancy or a hydride was checked.", "series": "XPS shifts: oxygen vacancies in amorphous In–Ga–Zn oxide (In:Ga:Zn = 4:2:3)", "cell": {"name": "cell 6, site 86, from a later search", "atoms_with_no_defect": "In32 Ga16 Zn24 O96", "side_Å": 13.03, "film's_density_g/cm³": 6.04}, "charge": "+2", "metals_about_the_vacant_site_in_the_perfect_film": "In2GaZn", "atoms_within_4_Å_of_the_defect_or_described_below,_by_their_numbers_in_this_cell,_xyz_in_Å": "the vacant site: 0.00 0.00 0.00; In 18: 1.81 -0.64 0.96; O 76: -1.46 1.65 0.02; Zn 58: -0.96 0.93 1.89; O 158: 0.51 -2.23 0.55; Ga 47: -0.18 2.18 -1.28; O 75: 0.49 -0.17 2.59; In 26: -1.03 -2.32 -0.82; O 144: -0.30 1.12 -2.72; O 110: 0.08 -1.81 -2.45; O 139: -2.77 -1.04 -0.78; O 147: 2.84 -1.07 -0.87; O 86: 1.14 3.11 -0.43; O 146: 2.72 1.25 1.64; In 17: -3.13 0.99 -1.06; O 156: -2.59 0.06 2.32; O 85: -0.41 2.83 2.17; Zn 49: 1.94 -1.99 -2.31; O 77: -2.13 -3.19 1.00; In 1: -3.35 -1.62 1.45", "atoms": [{"line": "O 1s of atom 76", "is": "the most changed O within 4 Å", "neighbours_(and_how_many_O_each_metal_has)": "Ga at 1.90 Å (4 O), Zn at 2.06 Å (4 O), In at 2.10 Å (4 O), In at 2.29 Å (5 O)", "from_the_defect_Å": 2.2, "in_the_perfect_film": "Ga at 1.92 Å (4 O), In at 2.03 Å (4 O), In at 2.11 Å (5 O), Zn at 2.38 Å (5 O)", "moved_from_there_Å": 0.47, "initial-state_shift_in_r²SCAN_eV": 0.92, "of_which_the_change_from_the_perfect_film_eV": 0.73, "shift_with_the_hole_eV": {"r²SCAN": 0.83, "LAK": 0.83, "HSE06": 0.88}}, {"line": "In 3d of atom 18", "is": "the most changed metal within 4 Å", "neighbours": "O at 2.10, 2.13, 2.15, 2.15 and 2.20 Å; nearest metal Zn at 3.24 Å", "from_the_defect_Å": 2.14, "in_the_perfect_film": "O at 2.12, 2.17, 2.18, 2.19, 2.20 and 2.22 Å; nearest metal Zn at 3.12 Å", "moved_from_there_Å": 0.06, "initial-state_shift_in_r²SCAN_eV": 0.53, "of_which_the_change_from_the_perfect_film_eV": 0.75, "shift_with_the_hole_eV": {"r²SCAN": 0.46, "LAK": 0.46, "HSE06": 0.51}}], "other_atoms_within_4_Å": {"columns": "the atom (and its neighbours), its distance from the defect in Å, its initial-state shift in r²SCAN, and the change in that from the perfect film, in eV", "rows": ["Zn 58 (4 O, was 5 O) 2.31 0.49 0.48", "O 158 (In3, was In4) 2.36 -0.13 0.33", "Ga 47 (4 O) 2.54 0.29 0.29", "O 75 (In2Zn2) 2.64 0.53 0.51", "In 26 (5 O, was 6 O) 2.67 -0.01 0.06", "O 144 (InGaZn) 2.96 -0.30 -0.21", "O 110 (In2Zn) 3.05 -0.23 0.09", "O 139 (In3Zn) 3.06 0.47 -0.04", "O 147 (In2GaZn) 3.16 0.53 0.28", "O 86 (InGaZn) 3.34 -0.11 0.14", "O 146 (In2Ga) 3.41 0.65 0.46", "In 17 (4 O) 3.45 0.56 0.25", "O 156 (In2Zn) 3.48 -0.06 0.13", "O 85 (In3Zn) 3.60 0.56 0.14", "Zn 49 (4 O) 3.61 0.16 0.03", "O 77 (In3Zn) 3.96 -0.07 -0.10", "In 1 (5 O) 4.00 0.10 -0.01"]}, "initial-state_shifts_in_r²SCAN_of_the_cell's_95_O": {"mean_change_from_the_perfect_film_of_the_12_within_4_Å_eV": 0.21, "greatest_eV": {"here": 0.92, "at_the_same_sites_in_the_perfect_film": 0.78}, "number_over_+0.8_eV": {"here": 2, "at_the_same_sites_in_the_perfect_film": 0}}, "rough_addition_to_the_shifts_beside_the_defect_if_it_were_alone,_with_no_background_or_free_carriers,_as_a_point_charge_in_the_film's_calculated_static_permittivity_eV": 0.39, "mean_seconds_for_one_hole_on_16_vCPUs,_with_the_last_two_starting_from_r²SCAN's_orbitals": {"the start in PBEsol": 196, "r²SCAN": 323, "LAK": 420, "HSE06": 2374}, "run_times": ["r²SCAN ground state, with core levels and field gradients, in VASP, 2 runs (167 to 168 atoms): 496 to 566 s each on 16 vCPUs (AMD EPYC).", "single points with a core hole in r²SCAN, then LAK, then HSE06, in VASP, 2 runs (167 atoms): 2,811 to 3,815 s each on 16 vCPUs (AMD EPYC, Intel Xeon).", "LAK ground state, with core levels and field gradients, in VASP (167 atoms): 602 s on 16 vCPUs (AMD EPYC).", "HSE06 ground state, with core levels and field gradients, in VASP (167 atoms): 3,154 s on 16 vCPUs (AMD EPYC)."]}